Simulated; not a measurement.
{"material": "amorphous SiO₂/largely crystalline HfO₂ with an oxide layer of 75% Li and 25% Dy", "family": "dipole layers between amorphous silica and largely crystalline hafnia", "design": {"dopant": "Li", "codopant": "Dy", "share": 25}, "added_cations_1e14_per_cm2": {"Dy": 1.81, "Li": 5.44}, "method": "Learned potentials made this structure. NEP89 quenched the two films, and PET-MAD relaxed them, and then, with every mass set to 25 u, melted the middle of the stack at 5000 K, held it at 3200 K for 4.5 ps, cooled it to 1400 K in 9 ps and then to 100 K, and relaxed it. r²SCAN in our DFT code at 500 eV (PAW, Γ point, dipole correction) then relaxed it for up to 12 steps, towards 0.12 eV/Å. Atoms tagged 0 stayed where the potentials put them, and those tagged 2 moved as one body. The undoped stacks' and crystalline oxides' values were calculated beforehand in our DFT code, with the same PAW files. A threshold shift is the vacuum step of a blank, which is the same stack with a layer of HfO₂, less this stack's. The learned potential is poor for open 4f shells, so it melted Y in place of Dy, and only the DFT relaxation tells the two apart. There Dy is trivalent, with its 4f electrons held in the core, so their levels are left out of the gap.", "check_against_measurements": "This method missed its check: for six elements, differences between mean shifts were 0.32 V off, where 0.25 was allowed and predicting no change gives 0.44. That supports a large change's direction, and not its size. The other quantities are unchecked. Measured with Dy alone, in other stacks: about −0.25 V from a 1 nm cap, of which an unknown share reached the interface (Van Elshocht et al., Journal of Vacuum Science and Technology B 27, 209, 2009). No measured shift was compared for Li.", "limits": "There is no silicon channel, gate metal or fixed charge, and the layer was put at the interface by hand. The potentials have no explicit long-range electrostatics. PET-MAD's energies favour large dipoles more than r²SCAN's do, so it probably exaggerates differences between layers. The slab's free faces can set its gap. The melt's height is fixed by an assumed volume for each oxide, which the added thickness mostly repeats.", "note": "This is one small glass. Its step scatters from glass to glass by 0.6 to 1.2 V, depending on the layer, so only the mean of many is a prediction. A state's shares are as our DFT code divides it among the atoms, and another division would give other shares.", "caution": "Some of these results are doubtful; see the notes after them.", "zero_of_the_shifts": "The blank only adds HfO₂ to HfO₂, which should shift nothing, yet its vacuum step lies 0.26 ± 0.05 V from that of the stack with no layer, for an unknown cause. So the zero of these shifts is unsure by about that much, and those from the blank were mostly more negative than the measured ones.", "threshold_shift_of_all_cells_V": {"mean": -0.707, "standard_error": 0.075, "cells": 128, "mean_from_the_stack_with_no_layer": -0.443}, "r2SCAN": {"vacuum_step_hafnia_less_silica_eV": -1.854, "slab_gap_eV": 3.562, "highest_filled_state_shares": {"O": 0.93, "Si": 0.04, "Hf": 0.0, "Li": 0.03, "Dy": 0.0}, "lowest_empty_state_shares": {"O": 0.44, "Si": 0.0, "Hf": 0.56, "Li": 0.0, "Dy": 0.0}, "threshold_shift_V": 0.838, "largest_force_left_eV_per_angstrom": 0.11, "dopants": {"Dy": {"effective_coordination_number": 4.77, "oxygen_bond_angstrom": 2.225, "share_of_its_oxygens_on_Si": 0.9, "share_of_its_oxygens_on_Hf": 0.2}, "Li": {"effective_coordination_number": 3.43, "oxygen_bond_angstrom": 1.995, "share_of_its_oxygens_on_Si": 0.75, "share_of_its_oxygens_on_Hf": 0.4}}, "Si_O_Si_bridges": 39, "oxygens_on_one_Si": 18, "O_O_bonds": 0}, "structure_from_the_learned_potentials": {"cell_angstrom": [10.5, 10.5, 28.0], "elements": "O Si O O O Si Si Si Si O O Si O O O O Si O O O O O O Si O Si O O O O O Si O O O O Si O O Si O O Si O Si Si O O O Si Si Si Si O Si Si O Si O O O Si Si O O O O O O O O O O Hf O O O Hf Hf Hf O O O Hf O O O O Hf Hf Hf Hf O Hf Hf O O O O O Hf Hf O O O Hf Hf Hf O O O O O O O Hf O O O O O O O Hf O O Hf Hf Hf O O Hf O O O O Hf O O O O O O Hf O O Li O O Dy Li Li Dy Li Li O O Li", "tags": "10011101111111000001100011010111011110101011100001010001110100000111000122221112212121111111212211222121222122221112111221121212211122112211221211111111111111", "positions_angstrom": [[1.5, 0.247, 14.58], [4.524, 10.298, 5.867], [1.972, 4.996, 6.413], [3.811, 10.496, 10.035], [4.456, 5.956, 10.104], [5.281, 1.732, 13.976], [3.104, 3.962, 6.983], [7.272, 4.773, 9.442], [5.557, 7.132, 10.151], [0.958, 8.783, 10.153], [1.81, 7.44, 15.616], [1.49, 8.726, 11.707], [3.947, 0.925, 13.6], [6.489, 1.267, 10.838], [4.598, 0.019, 7.505], [3.506, 0.895, 5.204], [0.924, 6.164, 6.878], [7.426, 4.479, 6.26], [9.435, 8.549, 8.577], [8.507, 0.835, 12.538], [3.996, 8.32, 13.825], [1.912, 10.171, 6.808], [0.801, 6.593, 8.447], [9.848, 1.529, 6.211], [2.655, 7.575, 11.653], [10.298, 5.311, 15.342], [3.828, 8.836, 5.643], [7.388, 9.283, 11.444], [4.62, 3.964, 6.316], [5.107, 2.714, 15.284], [4.555, 3.276, 10.533], [10.475, 7.671, 9.467], [3.237, 8.404, 8.161], [5.715, 2.795, 12.805], [5.339, 7.568, 11.73], [3.524, 3.044, 17.433], [2.307, 0.776, 13.329], [7.57, 10.186, 7.46], [8.753, 1.31, 15.175], [2.565, 8.672, 6.687], [0.327, 8.396, 12.754], [9.697, 3.078, 6.618], [8.061, 0.318, 14.061], [6.973, 6.351, 9.798], [3.957, 7.298, 12.569], [2.15, 1.126, 6.087], [9.974, 0.565, 7.524], [9.91, 5.659, 6.494], [6.497, 2.114, 6.847], [3.645, 4.566, 10.018], [7.138, 0.727, 6.277], [7.818, 0.297, 11.147], [8.919, 4.444, 6.966], [8.658, 4.427, 8.584], [4.135, 9.626, 8.79], [5.973, 2.787, 11.209], [5.374, 8.528, 9.34], [3.821, 3.506, 15.88], [6.092, 4.233, 8.462], [2.183, 10.135, 12.11], [2.488, 2.455, 6.982], [8.942, 10.105, 8.342], [6.124, 3.7, 6.919], [1.508, 7.546, 6.204], [8.492, 1.073, 5.432], [7.145, 3.85, 10.772], [8.745, 0.335, 9.797], [9.831, 6.759, 10.61], [3.309, 4.565, 8.448], [6.03, 0.002, 5.331], [0.724, 1.404, 5.354], [2.269, 4.601, 10.839], [3.679, 2.778, 20.978], [5.429, 3.895, 21.26], [0.182, 5.305, 20.778], [5.422, 5.266, 22.729], [2.239, 6.393, 18.486], [7.024, 0.098, 18.642], [7.043, 4.997, 18.581], [7.182, 1.312, 22.369], [7.18, 0.055, 20.787], [8.99, 4.392, 19.003], [1.928, 0.016, 22.741], [3.845, 1.769, 19.01], [7.177, 8.029, 20.97], [5.319, 6.207, 18.613], [10.379, 7.21, 18.137], [7.222, 9.306, 17.056], [3.736, 6.984, 15.255], [1.799, 8.084, 17.522], [0.345, 5.338, 18.658], [8.705, 2.663, 16.604], [3.668, 5.306, 20.778], [9.027, 8.31, 17.083], [8.933, 3.894, 21.262], [8.926, 5.268, 22.73], [2.027, 1.272, 18.654], [5.295, 3.733, 19.188], [8.935, 0.016, 22.739], [5.43, 0.016, 22.742], [5.427, 9.146, 21.27], [3.685, 4.996, 18.478], [3.676, 0.054, 20.786], [1.913, 2.104, 12.485], [0.182, 2.779, 20.98], [3.673, 6.557, 22.363], [1.93, 3.896, 21.266], [0.33, 0.242, 18.63], [0.181, 0.056, 20.782], [0.176, 8.03, 20.973], [5.433, 2.459, 22.789], [1.922, 7.709, 22.793], [5.209, 0.811, 18.169], [7.782, 1.808, 18.107], [5.669, 9.05, 19.212], [3.681, 1.309, 22.369], [6.456, 0.647, 14.204], [7.645, 6.769, 17.679], [0.594, 5.357, 13.988], [1.932, 2.458, 22.796], [5.427, 7.706, 22.791], [9.373, 6.729, 15.654], [7.637, 6.206, 13.505], [7.174, 6.559, 22.358], [10.374, 1.804, 17.302], [7.172, 5.305, 20.774], [5.749, 7.904, 17.592], [8.928, 9.147, 21.266], [0.182, 1.308, 22.37], [1.714, 9.282, 19.134], [3.834, 8.167, 17.019], [7.484, 5.822, 15.341], [7.184, 2.78, 20.976], [8.923, 7.709, 22.79], [8.974, 9.57, 18.981], [1.918, 4.015, 19.18], [1.925, 9.147, 21.266], [3.675, 8.03, 20.979], [3.754, 5.868, 13.381], [0.487, 4.765, 16.735], [1.926, 5.267, 22.74], [8.931, 2.459, 22.796], [9.024, 4.267, 15.23], [0.175, 6.561, 22.363], [5.82, 6.942, 15.706], [3.96, 5.109, 16.332], [5.293, 9.712, 11.22], [2.551, 3.31, 14.981], [0.209, 9.512, 16.924], [2.117, 4.2, 13.036], [0.631, 5.321, 10.165], [0.103, 0.636, 15.611], [8.715, 7.796, 12.508], [1.031, 8.885, 14.462], [1.516, 2.754, 17.296], [8.507, 9.295, 14.35], [7.092, 4.215, 16.777], [2.572, 1.072, 10.815]]}, "structure_after_r2SCAN": {"cell_angstrom": [10.5, 10.5, 28.0], "elements": "O Si O O O Si Si Si Si O O Si O O O O Si O O O O O O Si O Si O O O O O Si O O O O Si O O Si O O Si O Si Si O O O Si Si Si Si O Si Si O Si O O O Si Si O O O O O O O O O O Hf O O O Hf Hf Hf O O O Hf O O O O Hf Hf Hf Hf O Hf Hf O O O O O Hf Hf O O O Hf Hf Hf O O O O O O O Hf O O O O O O O Hf O O Hf Hf Hf O O Hf O O O O Hf O O O O O O Hf O O Li O O Dy Li Li Dy Li Li O O Li", "tags": "10011101111111000001100011010111011110101011100001010001110100000111000122221112212121111111212211222121222122221112111221121212211122112211221211111111111111", "positions_angstrom": [[1.671, 0.292, 14.569], [4.524, 10.298, 5.867], [1.972, 4.996, 6.413], [3.843, 10.517, 10.029], [4.517, 5.987, 10.065], [5.424, 1.776, 13.981], [3.104, 3.962, 6.983], [7.284, 4.796, 9.415], [5.619, 7.158, 10.101], [1.016, 8.804, 10.129], [2.032, 7.545, 15.601], [1.603, 8.786, 11.668], [4.107, 0.934, 13.632], [6.54, 1.318, 10.84], [4.598, 0.019, 7.505], [3.506, 0.895, 5.204], [0.924, 6.164, 6.878], [7.426, 4.479, 6.26], [9.435, 8.549, 8.577], [8.624, 0.936, 12.494], [4.164, 8.422, 13.765], [1.912, 10.171, 6.808], [0.801, 6.593, 8.447], [9.848, 1.529, 6.211], [2.808, 7.675, 11.602], [10.508, 5.438, 15.308], [3.828, 8.836, 5.643], [7.461, 9.365, 11.455], [4.62, 3.964, 6.316], [5.29, 2.773, 15.283], [4.585, 3.314, 10.541], [10.509, 7.7, 9.457], [3.237, 8.404, 8.161], [5.779, 2.851, 12.798], [5.476, 7.586, 11.683], [3.772, 3.192, 17.436], [2.475, 0.818, 13.316], [7.57, 10.186, 7.46], [8.941, 1.445, 15.127], [2.565, 8.672, 6.687], [0.468, 8.424, 12.734], [9.697, 3.078, 6.618], [8.233, 0.432, 14.035], [7.023, 6.386, 9.718], [4.096, 7.38, 12.528], [2.15, 1.126, 6.087], [9.974, 0.565, 7.524], [9.91, 5.659, 6.494], [6.497, 2.114, 6.847], [3.688, 4.608, 10.002], [7.138, 0.727, 6.277], [7.889, 0.374, 11.139], [8.919, 4.444, 6.966], [8.658, 4.427, 8.584], [4.135, 9.626, 8.79], [6.013, 2.836, 11.199], [5.4, 8.558, 9.312], [4.033, 3.612, 15.87], [6.092, 4.233, 8.462], [2.269, 10.208, 12.081], [2.488, 2.455, 6.982], [8.942, 10.105, 8.342], [6.124, 3.7, 6.919], [1.508, 7.546, 6.204], [8.492, 1.073, 5.432], [7.167, 3.91, 10.769], [8.785, 0.372, 9.78], [9.87, 6.821, 10.626], [3.309, 4.565, 8.448], [6.03, 0.002, 5.331], [0.724, 1.404, 5.354], [2.337, 4.674, 10.858], [3.938, 2.959, 20.946], [5.688, 4.076, 21.228], [0.442, 5.486, 20.746], [5.682, 5.447, 22.696], [2.482, 6.529, 18.429], [7.284, 0.251, 18.604], [7.293, 5.143, 18.548], [7.441, 1.493, 22.337], [7.439, 0.236, 20.755], [9.24, 4.544, 18.993], [2.187, 0.197, 22.709], [4.073, 1.914, 19.009], [7.436, 8.21, 20.938], [5.565, 6.361, 18.552], [10.622, 7.339, 18.103], [7.479, 9.459, 17.027], [3.966, 7.122, 15.226], [2.05, 8.23, 17.485], [0.599, 5.481, 18.628], [8.95, 2.801, 16.555], [3.927, 5.487, 20.746], [9.276, 8.439, 17.054], [9.192, 4.075, 21.23], [9.185, 5.45, 22.697], [2.264, 1.414, 18.619], [5.555, 3.905, 19.167], [9.194, 0.197, 22.707], [5.689, 0.198, 22.71], [5.686, 9.328, 21.237], [3.942, 5.149, 18.438], [3.935, 0.235, 20.753], [2.114, 2.167, 12.497], [0.441, 2.96, 20.948], [3.932, 6.738, 22.331], [2.189, 4.077, 21.234], [0.573, 0.377, 18.591], [0.44, 0.237, 20.749], [0.435, 8.211, 20.941], [5.692, 2.64, 22.757], [2.181, 7.89, 22.761], [5.468, 0.984, 18.203], [8.027, 1.966, 18.063], [5.935, 9.199, 19.182], [3.94, 1.49, 22.337], [6.627, 0.725, 14.2], [7.884, 6.913, 17.632], [0.833, 5.443, 13.972], [2.191, 2.64, 22.764], [5.686, 7.887, 22.759], [9.602, 6.864, 15.601], [7.81, 6.299, 13.481], [7.434, 6.74, 22.326], [10.606, 1.931, 17.253], [7.431, 5.486, 20.742], [5.992, 8.062, 17.55], [9.187, 9.328, 21.233], [0.441, 1.489, 22.337], [1.96, 9.431, 19.103], [4.07, 8.312, 16.986], [7.694, 5.96, 15.315], [7.443, 2.961, 20.943], [9.182, 7.89, 22.758], [9.226, 9.721, 18.968], [2.169, 4.164, 19.152], [2.184, 9.328, 21.234], [3.934, 8.211, 20.947], [3.917, 5.965, 13.366], [0.668, 4.882, 16.714], [2.185, 5.448, 22.708], [9.19, 2.64, 22.764], [9.229, 4.404, 15.18], [0.435, 6.742, 22.331], [6.039, 7.098, 15.67], [4.195, 5.226, 16.27], [5.418, 9.776, 11.117], [2.738, 3.382, 15.014], [0.445, 9.644, 16.895], [2.334, 4.263, 13.049], [0.691, 5.389, 10.241], [0.299, 0.756, 15.585], [8.832, 7.911, 12.484], [1.165, 8.946, 14.435], [1.759, 2.871, 17.287], [8.701, 9.416, 14.316], [7.322, 4.358, 16.758], [2.658, 1.169, 10.806]]}, "notes_on_the_results": {"known_limit": "Where our DFT code holds a lanthanide's 4f shell in the core, it uses pslibrary's PAW files with an added f projector. That projector was set by agreement with VASP, so a repeat in VASP isn't wholly independent. "}, "run_times": ["melt and quench of 2 cells with the learned potential PET-MAD, 64 runs (158 atoms): 2,567 to 4,824 s each on 4 vCPUs (AMD EPYC, Intel Xeon).", "r²SCAN relaxation in our DFT code, 128 runs (158 atoms): 110 to 700 s each on 16 vCPUs (AMD EPYC, Intel Xeon).", "HSE06 single point in our DFT code, 4 runs (158 atoms): 462 to 659 s each on 16 vCPUs (AMD EPYC)."]}